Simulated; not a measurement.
{"series": "Defects on a site of Si in B20 CoSi", "what_changes": "the guest", "about": "These values are gathered from the members' own records, and the series may have further members that aren't given here. A pair of members is compared in the methods that have both. The methods disagree on it if two put it in opposite orders, each by more than any stated margin, and it's otherwise too close to tell if one is within that margin. Signs are counted likewise. A percentage is null where the mean size is within the margin. Agreement between methods doesn't show that they're right.", "quantities": [{"quantity": "the relaxation volume, in Å³", "methods_and_checks": ["Plane-wave PAW DFT, from supercells' stresses, with each method on its own lattice. On about 4×4×4 k-points the main method (PBEsol, or RPBE in Fe, Co and Ni) missed 63 measured volumes of solutes and vacancies in elemental metals by just over 25% of their mean size on average, with every clear sign right, which narrowly fails a mark that was set beforehand. It was worst in iron and for both vacancies that were checked, whose contractions came out about twice the measured ones. No compound was checked. The series' departures from straight lines depend on the k-mesh, and are unsure."], "members": [{"member": "Al on a site of Si", "PBEsol": 2.2, "r²SCAN": 2.3, "RPBE": 2.5}, {"member": "As on a site of Si", "PBEsol": 2.8, "r²SCAN": 3.1, "RPBE": 3.4}, {"member": "B on a site of Si", "PBEsol": -4.9, "r²SCAN": -3.3, "RPBE": -4.9}, {"member": "C on a site of Si", "PBEsol": -3.5, "r²SCAN": -1.9, "RPBE": -2.4}, {"member": "Co on a site of Si", "PBEsol": 1.1, "r²SCAN": 2.8, "RPBE": 1.9}, {"member": "Ga on a site of Si", "PBEsol": 2.9, "r²SCAN": 3.1, "RPBE": 3.6}, {"member": "Ge on a site of Si", "PBEsol": 2.7, "r²SCAN": 2.8, "RPBE": 3.2}, {"member": "In on a site of Si", "PBEsol": 9.7, "r²SCAN": 10.1, "RPBE": 11.0}, {"member": "N on a site of Si", "PBEsol": 0.1, "r²SCAN": 2.0, "RPBE": 1.0}, {"member": "P on a site of Si", "PBEsol": -0.8, "r²SCAN": -0.6, "RPBE": -0.7}, {"member": "S on a site of Si", "PBEsol": 0.3, "r²SCAN": 0.9, "RPBE": 1.0}, {"member": "Sb on a site of Si", "PBEsol": 9.4, "r²SCAN": 9.7, "RPBE": 10.4}, {"member": "Sn on a site of Si", "PBEsol": 9.5, "r²SCAN": 9.9, "RPBE": 10.7}, {"member": "a vacancy of Si", "PBEsol": -2.4, "r²SCAN": 0.2, "RPBE": -2.0}], "agreement": {"margin": 0.7, "all methods": {"on_each_member's_sign": {"agree": 10, "disagree": 0, "too_close_to_tell": 4}, "on_each_pair's_order": {"agree": 73, "disagree": 1, "too_close_to_tell": 17}}, "r²SCAN against PBEsol": {"on_each_member's_sign": {"agree": 10, "disagree": 0, "too_close_to_tell": 4}, "on_each_pair's_order": {"agree": 74, "disagree": 1, "too_close_to_tell": 16}, "mean_difference": 0.857, "mean_absolute_difference_as_percent_of_the_mean_size": 22.9, "mean_absolute_difference_in_changes_between_members_as_percent_of_their_mean_size": 17.1}, "RPBE against PBEsol": {"on_each_member's_sign": {"agree": 11, "disagree": 0, "too_close_to_tell": 3}, "on_each_pair's_order": {"agree": 79, "disagree": 0, "too_close_to_tell": 12}, "mean_difference": 0.686, "mean_absolute_difference_as_percent_of_the_mean_size": 18.4, "mean_absolute_difference_in_changes_between_members_as_percent_of_their_mean_size": 8.8}}}]}